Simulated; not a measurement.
{"formula": "LiBaBiSe3", "space_group": "P2_1/m", "property": "electric field gradients and quadrupole couplings", "method": {"name": "r²SCAN+rVV10", "program": "dft", "known_error": "In our tests on 74 crystals, 83 quadrupole couplings of various elements lay typically 10% from the measured ones, and within 25% four times in five, though small ones can be far off."}, "notes": ["The gradients are for atoms at rest. Vzz is the tensor's principal value of largest size. A coupling is the size of eQVzz/h, for the isotope's tabulated quadrupole moment Q (Stone, IAEA, INDC(NDS)-0833, 2021, and for Bi arXiv:2503.19488). A site's number counts its element's sites in the structure's order. The gradients are calculated with harder PAW data than usual, which can change the gradients at elements other than Bi by about a tenth.", "Spin–orbit coupling is left out, which can move the gradients at and beside Bi. In our tests it moved some heavy elements' by next to nothing, and Bi's in Bi₂Se₃ by over half.", "The remaining notes are on the crystal's structure and ground state.", "Without spin–orbit coupling, the gap in r²SCAN+rVV10 of a compound of Pb, Bi or Po can be far wider than the real one, as it is in PbTe and Bi₂Te₃.", "With spin–orbit coupling a gap in r²SCAN+rVV10 is usually too narrow, so it needn't be nearer the real one than the gap without."], "caution": "Some of these results are doubtful; see the notes after them.", "values": {"sites": {"Li": {"Vzz_1e21_V_per_m2": 0.033, "asymmetry": 0.52, "isotope": "7Li", "quadrupole_coupling_size_MHz": 0.032, "highest_NQR_line_MHz": 0.017}, "Ba": {"Vzz_1e21_V_per_m2": 4.3, "asymmetry": 0.93, "isotope": "137Ba", "quadrupole_coupling_size_MHz": 24.5, "highest_NQR_line_MHz": 13.9}, "Bi": {"Vzz_1e21_V_per_m2": -11.2, "asymmetry": 0.25, "Vzz_axis": "towards a neighbouring Se", "isotope": "209Bi", "quadrupole_coupling_size_MHz": 115, "highest_NQR_line_MHz": 19.0}, "Se1": {"Vzz_1e21_V_per_m2": -15.3, "asymmetry": 0.2}, "Se2": {"Vzz_1e21_V_per_m2": -2.53, "asymmetry": 0.94}, "Se3": {"Vzz_1e21_V_per_m2": 14.4, "asymmetry": 0.03}}}, "structure": {"cell": {"a": 8.87, "b": 4.285, "c": 9.272, "beta": 104.97}, "sites": [["Li", "2e", 0.0881, 0.25, 0.0932], ["Ba", "2e", 0.1967, 0.25, 0.7462], ["Bi", "2e", 0.6735, 0.25, 0.6575], ["Se", "2e", 0.1071, 0.25, 0.3733], ["Se", "2e", 0.5525, 0.25, 0.328], ["Se", "2e", 0.7939, 0.25, 0.9803]], "relaxed_in": "r²SCAN+rVV10", "starting_structure": "a calculated one from the Alexandria database"}, "ground_state": {"method": "r²SCAN+rVV10", "program": "dft", "energy_above_hull_meV_per_atom": 18, "magnetic_order": "none"}, "notes_on_the_results": {"notes": ["By Löwdin's projections, Bi's p orbital along the axis of Vzz holds 0.77 electrons, and the two across it 0.74 each on average. These counts move charge from anions to cations, so they compare only between sites with like neighbours, and to about 0.03 electron. In our tests an imbalance of under 0.2 electron followed the gradient poorly.", "Where the asymmetry is near 1, Vzz's sign and axis say little."]}, "run_times": {"this_property": ["r²SCAN+rVV10 single point with electric field gradients (12 atoms, 120 k-points, 800 eV cutoff): 40 s on 16 vCPUs (Intel Xeon).", "r²SCAN+rVV10 single point (12 atoms, 120 k-points): 13 s on 16 vCPUs (Intel Xeon).", "Together these used 14 vCPU-minutes."]}}